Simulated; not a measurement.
{"formula": "Fe2O(SO4)2·7H2O", "space_group": "P-1", "property": "magnetic ground state among collinear orders", "method": {"name": "r²SCAN+U+rVV10 (U = 2.5 eV on Fe)", "program": "dft", "known_error": "On oxides and halides with a U in our tests, it told rightly whether a magnet has a net moment or is an antiferromagnet in 158 of 184, missed measured ordered moments by 0.3 μB on average, and gave an order to 10 of 11 that really have none. Its competing phases and elements may have used any of our builds. Put on one zero, their energies agreed within 0.13 meV per atom in nine of ten, but about one magnetic run in fifty ended in another state."}, "notes": ["The moments are spins alone, and a site's is that within a sphere whose radius is about 0.4 of its atom's shortest bond.", "A label such as Fe1 counts that element's sites, in the structure's order.", "In our tests on oxides, the gap in r²SCAN with a U missed measured ones by 0.5 eV on average, and was about as often too wide as too narrow."], "caution": "Some of these results are doubtful; see the notes after them.", "values": {"magnetic_order": "ferrimagnetic", "kind_of_order_is_decided_in_this_method": true, "net_moment_μB_per_formula_unit": 0.0, "site_moments_μB": {"Fe1": 3.94, "Fe2": -3.94, "O1": 0.03, "O2": -0.06, "O4": -0.03, "O5": 0.13, "O6": 0.05, "O10": 0.05, "O14": -0.03, "O15": -0.05, "O16": 0.04}, "list_of_orders": [{"order": "spins opposed in none of the Fe1–Fe1 pairs at 2.90 Å, all of the Fe1–Fe2 pairs at 3.48 Å, none of the Fe1–Fe1 pairs at 4.93 Å, none of the Fe2–Fe2 pairs at 6.56 Å and none of the Fe1–Fe2 pairs at 7.58 Å", "energy_meV_per_magnetic_atom": -108}, {"order": "spins opposed in none of the Fe1–Fe1 pairs at 2.90 Å, all of the Fe1–Fe2 pairs at 3.48 Å, none of the Fe1–Fe1 pairs at 4.93 Å, all of the Fe2–Fe2 pairs at 6.56 Å and none of the Fe1–Fe2 pairs at 7.58 Å", "energy_meV_per_magnetic_atom": -108}, {"order": "the ground state's order (spins opposed in none of the Fe1–Fe1 pairs at 2.90 Å, all of the Fe1–Fe2 pairs at 3.48 Å, none of the Fe1–Fe1 pairs at 4.93 Å, none of the Fe2–Fe2 pairs at 6.56 Å and all of the Fe1–Fe2 pairs at 7.58 Å)", "energy_meV_per_magnetic_atom": -108}, {"order": "spins opposed in all of the Fe1–Fe1 pairs at 2.90 Å, half of the Fe1–Fe2 pairs at 3.48 Å, none of the Fe1–Fe1 pairs at 4.93 Å, none of the Fe2–Fe2 pairs at 6.56 Å and none of the Fe1–Fe2 pairs at 7.58 Å", "energy_meV_per_magnetic_atom": -61}, {"order": "parallel spins", "energy_meV_per_magnetic_atom": 0}]}, "structure": {"cell": {"a": 6.587, "b": 8.68, "c": 11.479, "alpha": 98.8, "beta": 95.7, "gamma": 90.13}, "sites": [["Fe", "2i", 0.1454, 0.4086, 0.4352], ["Fe", "2i", 0.2278, 0.4302, 0.7395], ["H", "2i", -0.0659, 0.2466, 0.7832], ["H", "2i", 0.0293, 0.8094, 0.4671], ["H", "2i", 0.0557, 0.86, 0.6055], ["H", "2i", 0.1113, 0.1336, 0.7355], ["H", "2i", 0.1683, 0.9056, 0.7967], ["H", "2i", 0.1947, 0.7937, 0.0528], ["H", "2i", 0.3111, 0.1209, 0.2807], ["H", "2i", 0.34, 0.3765, 0.9595], ["H", "2i", 0.3435, 0.9521, 0.7236], ["H", "2i", 0.3115, 0.876, 0.1739], ["H", "2i", 0.3808, -0.0097, 0.3548], ["H", "2i", 0.4523, 0.6507, 0.6811], ["H", "2i", 0.471, 0.3609, 0.1847], ["H", "2i", 0.4699, 0.6669, 0.1162], ["S", "2i", 0.0753, 0.3152, 0.1448], ["S", "2i", 0.4399, 0.7149, 0.4325], ["O", "2i", 0.0384, 0.1935, 0.4618], ["O", "2i", 0.0299, 0.5324, 0.8473], ["O", "2i", 0.0632, 0.8121, 0.912], ["O", "2i", 0.0468, 0.2368, 0.7313], ["O", "2i", 0.1166, 0.4937, 0.597], ["O", "2i", 0.1438, 0.2863, 0.2687], ["O", "2i", 0.1947, 0.9548, 0.7284], ["O", "2i", 0.259, 0.3241, 0.0838], ["O", "2i", 0.2598, 0.7746, 0.1297], ["O", "2i", 0.2865, 0.5907, 0.3828], ["O", "2i", 0.3427, 0.8636, 0.4621], ["O", "2i", 0.4037, 0.3951, 0.8891], ["O", "2i", 0.3964, 0.0293, 0.2803], ["O", "2i", 0.4091, 0.6281, 0.7558], ["O", "2i", 0.4164, 0.2739, 0.6579], ["O", "2i", 0.4429, 0.3306, 0.4597]], "relaxed_in": "r²SCAN+U+rVV10 (U = 2.5 eV on Fe)", "starting_structure": "a measured one from the Crystallography Open Database"}, "ground_state": {"method": "r²SCAN+U+rVV10", "program": "dft", "energy_above_hull_meV_per_atom": 0}, "notes_on_the_results": {"notes": ["By their coarse meshes of k-points, the list's energies can be several meV off.", "Its volume ends 7% smaller than in the measured structure from which it began. The calculation leaves out thermal and zero-point expansion.", "Its opposed Fe moments are equal, as in an antiferromagnet, and it counts as ferrimagnetic only because no symmetry relates their sites. Spins are parallel out to 2.87 Å, and opposed in all of the Fe1–Fe2 pairs at 3.45 Å and in none of the Fe1–Fe1 pairs at 4.94 Å.", "This is the lowest state found from 35 collinear starts. The list's distances and energies, per Fe, are from rougher runs with fewer k-points, on the structure relaxed from parallel spins. With the two compared states relaxed and with the full k-points, this state lies 114 meV per Fe below parallel spins. The list leaves out further states, from −108 up."]}}